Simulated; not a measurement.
{"material": "perovskite SrHfO₃ with 1 Y for Hf and 1 F for O in 8 formula units, in the lowest arrangement found, stress-free", "wanted": "its permittivity, soft modes and gap, as a capacitor's dielectric", "series": ["perovskite SrMO₃ with 1 Y for M and 1 F for O in 8 formula units, in the lowest arrangement found, stress-free: M changes", "perovskite SrHfO₃ with 1 M for Hf and 1 F for O in 8 formula units, in the lowest arrangement found, stress-free: M changes", "perovskite SrHfO₃ with 1 Y for Hf in 8 formula units, made neutral, in the lowest arrangement found, stress-free: what makes it neutral changes", "perovskite AHfO₃ with 1 Y for Hf and 1 F for O in 8 formula units, in the lowest arrangement found, stress-free: A changes"], "method": "Plane-wave PAW DFT in VASP 6.6.1 (a patched build, r10), at 0 K and without spin, in a neutral periodic cell, Sr₈Hf₇YO₂₃F. It has a cutoff of 600 eV, mostly the GW potentials, a correction for Pulay stress, and 8 k-points, moved a quarter of a step off Γ. The learned potential PET-MAD relaxed all 3 distinct arrangements of the added and missing atoms. It then searched for distortions from 40 shaken starts, and PBEsol relaxed its lowest 3 minima and went on from the lowest. Each functional relaxed the atoms and the lattice itself, and went on downhill wherever a vibration at Γ was unstable, alone or with a strain, whose stiffness was taken from the learned potential. So only distortions with this cell's period were tried. Force constants are by central differences: along all 117 directions in PBEsol, and along the soft and polar ones (20 in r²SCAN+rVV10 and 24 in the LDA) in the others, with PBEsol's between the rest. Optical permittivities and Born charges are by perturbation theory, which VASP doesn't have for meta-GGAs. So each permittivity that is labelled r²SCAN+rVV10 has that functional's structure and forces, but PBEsol's optical part and Born charges on that structure. For fields of 1 MV/cm, the atoms are relaxed at fixed strain under the field's forces on their zero-field Born charges, with the symmetry that the field leaves. Gaps are on a finer mesh through Γ. A hybrid's is for the r²SCAN+rVV10 structure, as PBEsol's gap there plus the hybrid's change from it on a coarse mesh. The dielectric-dependent hybrid is PBE0 with its share of exact exchange set to 1 over PBEsol's mean optical permittivity there.", "definitions": "Permittivities are relative and at fixed strain, for one domain with classical ions at 0 K, and have no part from moving walls, hopping defects or carriers. a, b and c are the conventional axes of the ideal perovskite structure, as this cell deforms them. Where it shears them, values along a, b and c are along the three perpendicular directions that lie nearest to them. A mean is a third of the trace. A numerical range is for every force constant being 0.1 eV/Å² stiffer or softer, and a permittivity is given as over a value where a direction that carries a dipole is too flat to resolve. The permittivity between two fields is the change in electric displacement over the change in field, each applied to the relaxed cell. An axis's soft mode is the lowest transverse vibration that gives at least a tenth of the ions' permittivity along it, or else the one that gives most. Where several give about a tenth, a slight change in the forces can change which that is. A negative frequency is an imaginary one. A polar distortion is one that allows a polarisation which the ions on their ideal sites wouldn't, and may be only a dopant's off-centring. Shifts are from the nearest ideal sites, less the anions' mean shift. Their polarisation has no part from the electrons, and includes that of the atoms that move around a dopant or vacancy, which isn't ferroelectricity. Space groups hold within 0.012 Å, and coordinations are Hoppe's effective ones. A cell's framework is the bonds of the cations on Hf's sites, up to 1.3 times each one's mean length. The cell counts as its phase while it keeps most of the ideal framework's bonds, gains few others, and keeps roughly its shape, so it may be tilted, distorted, or rebuilt around a dopant.", "known_errors": ["Against measurements, where the first method is judged by marks that were set beforehand. In these checks alone, a cell with any polar distortion counts as having a 1/ε of 0, since none of the measured crystals is ferroelectric.", "1/ε of zirconates, hafnates, scandates and like perovskites at room temperature, in r²SCAN+rVV10, PBEsol and the LDA: 22 values are off by a mean 10%, 13% and 11%, or with signs −2.5%, −8% and −2.3% (mark 20%). That passes.", "1/ε between undoped oxides or their axes, in r²SCAN+rVV10, PBEsol and the LDA: 20 changes are off by 23%, 24% and 26% of their mean size (mark 50%); the sign is right in 20, 20 and 20 of 20 (mark 80%). That passes. Scored again afterwards, with each polar cell's own permittivity: 20 changes are off by 24%, 26% and 26% of their mean size; the sign is right in 20, 19 and 20 of 20.", "1/ε with doping or alloying, in rutile, perovskites and MgO, where Al in rutile has only a sign, in r²SCAN+rVV10, PBEsol and the LDA: 7 changes are off by 132%, 122% and 136% of their mean size (mark 50%); the sign is right in 8, 5 and 7 of 10 (mark 80%). That misses. Scored again afterwards, with each polar cell's own permittivity: 7 changes are off by 62%, 72% and 63% of their mean size; the sign is right in 8, 6 and 7 of 10.", "The permittivity in a field has no check against measurements for such oxides.", "Undoped oxides' soft modes at room temperature, in r²SCAN+rVV10, PBEsol and the LDA: 11 values are off by a mean 17%, 27% and 15%, or with signs −14%, −27% and −9% (mark 15%). That misses.", "Undoped oxides' lattice constants at room temperature, in r²SCAN+rVV10, PBEsol and the LDA: 12 values are off by a mean 0.2%, 0.3% and 1.2%, or with signs −0.2%, −0.3% and −1.2% (mark 0.5%). That passes.", "Undoped oxides' optical permittivity, which for the first method is PBEsol's on its structure, in r²SCAN+rVV10, PBEsol and the LDA: 7 values are off by a mean 15%, 16% and 15%, or with signs 15%, 16% and 15% (mark 10%). That misses.", "Undoped oxides' gaps, mostly optical ones, in HSE06, the dielectric-dependent hybrid, r²SCAN+rVV10, PBEsol and the LDA: 18 values are off by a mean 8%, 6%, 29%, 42% and 40%, or with signs −2.6%, 3.0%, −29%, −42% and −40% (mark 10%); 11 changes are off by 38%, 20%, 38%, 48% and 43% of their mean size (mark 50%); the sign is right in 10, 11, 10, 9 and 10 of 11 (mark 80%). That passes.", "A ferroelectric cell's permittivity is that of one frozen domain. So a dopant or strain that makes it more polar can lower it here, and yet raise it at room temperature, by bringing the Curie point nearer. No such permittivity has a check against measurements.", "A finer k-mesh moved a soft mode's force constant by up to 0.1 eV/Å² in rutile, anatase and SrTiO₃, which is about 3% of a permittivity of 100, and 30% of one of 1,000. Equivalent axes can differ by as much. Four cases were repeated whole on finer meshes, which moved their gaps by under 1%.", "In the first 63 repeats in Quantum ESPRESSO, with other potentials, PBEsol's 1/ε differed by a median 3%. Soft crystals differed more: KTaO₃'s permittivity was about 330 here and 2,500 there, and BaO's 109 and 75.", "A doped cell is one arrangement, and not an average over them. So the arrangement, and the cell's shape, can decide the sign of a change, and of a trend with the share.", "The learned potential slightly favours polar forms. Of the first 135 cells that were searched again from another seed, two ended lower, by 1 and 4 meV per formula unit. "], "static_permittivity_along_a_b_c": {"r²SCAN+rVV10": [25.3, 29.0, 25.7], "PBEsol": [27.1, 32.4, 27.5], "LDA": [25.0, 30.0, 25.5]}, "mean_static_permittivity": {"r²SCAN+rVV10": 26.7, "PBEsol": 29.0, "LDA": 26.8}, "principal_static_permittivities": {"r²SCAN+rVV10": [23.9, 25.7, 30.4], "PBEsol": [25.9, 27.4, 33.6], "LDA": [24.4, 25.3, 30.8]}, "optical_permittivity_along_a_b_c": {"PBEsol on the r²SCAN+rVV10 structure": [4.33, 4.24, 4.33], "PBEsol": [4.33, 4.25, 4.33], "LDA": [4.36, 4.27, 4.36]}, "along b (the most polarisable axis in PBEsol)": {"static_permittivity's_numerical_range": {"r²SCAN+rVV10": [28.1, 30.1], "PBEsol": [31.2, 33.9], "LDA": [28.9, 31.2]}, "permittivity_between_fields_of_±1_MV_per_cm": {"r²SCAN+rVV10": 29.0, "PBEsol": 32.4, "LDA": 29.9}, "polarisation_gained_in_each_field_uC_per_cm2": {"r²SCAN+rVV10": [2.49, 2.48], "PBEsol": [2.78, 2.77], "LDA": [2.56, 2.55]}, "energy_stored_in_each_field_J_per_cm3": {"r²SCAN+rVV10": [1.24, 1.24], "PBEsol": [1.39, 1.38], "LDA": [1.28, 1.28]}}, "soft_mode_along_a_b_c_per_cm": {"r²SCAN+rVV10": [206, 128, 137], "PBEsol": [198, 190, 133], "LDA": [235, 195, 194]}, "its_share_of_the_ions'_permittivity": {"r²SCAN+rVV10": [0.09, 0.16, 0.13], "PBEsol": [0.09, 0.14, 0.13], "LDA": [0.17, 0.18, 0.13]}, "the_cell's_lowest_and_highest_optical_vibration_per_cm": {"PBEsol": [61, 795]}, "gap_eV": {"r²SCAN+rVV10": 4.56, "PBEsol": 3.97, "LDA": 3.92, "HSE06": 5.68, "dielectric-dependent hybrid": 6.27}, "dielectric-dependent_hybrid's_share_of_exact_exchange": 0.232, "space_group": {"r²SCAN+rVV10": "P1, with a polar distortion", "PBEsol": "P1, with a polar distortion", "LDA": "P1, with a polar distortion"}, "a_b_c_A": {"r²SCAN+rVV10": [4.098, 4.096, 4.099], "PBEsol": [4.094, 4.091, 4.095], "LDA": [4.059, 4.053, 4.06]}, "angles_deg": {"r²SCAN+rVV10": [89.9, 90.4, 90.0], "PBEsol": [89.9, 90.5, 89.9], "LDA": [89.9, 90.6, 89.9]}, "volume_per_formula_unit_A3": {"r²SCAN+rVV10": 68.82, "PBEsol": 68.58, "LDA": 66.79}, "mean_polar_shift_of_Hf_along_a_b_c_A": {"r²SCAN+rVV10": [0.001, 0.014, 0.006], "PBEsol": [0.002, 0.014, 0.006], "LDA": [0.001, 0.013, 0.006]}, "polarisation_of_the_ions'_shifts_by_formal_charges_uC_per_cm2": {"r²SCAN+rVV10": 1.3, "PBEsol": 1.3, "LDA": 1.3}, "mean_angle_at_the_anions_that_join_octahedra_deg": {"r²SCAN+rVV10": 155.7, "PBEsol": 154.8, "LDA": 153.9}, "what_explains_them_in_r²SCAN+rVV10": {"by_element": {"Sr": {"mean_bond_A": 2.667, "shortest_bond_A": 2.454, "coordination": 7.7, "largest_shift_A": 0.21, "mean_PBEsol_born_charge_along_a_b_c_e": [2.5, 2.49, 2.5]}, "Hf": {"mean_bond_A": 2.081, "shortest_bond_A": 1.947, "coordination": 6.0, "largest_shift_A": 0.12, "mean_PBEsol_born_charge_along_a_b_c_e": [5.64, 5.51, 5.61]}, "Y": {"mean_bond_A": 2.194, "shortest_bond_A": 2.149, "coordination": 5.9, "largest_shift_A": 0.07, "mean_PBEsol_born_charge_along_a_b_c_e": [4.4, 3.64, 4.48]}, "O": {"largest_shift_A": 0.63, "mean_PBEsol_born_charge_along_a_b_c_e": [-2.72, -2.6, -2.72]}, "F": {"largest_shift_A": 0.6, "mean_PBEsol_born_charge_along_a_b_c_e": [-1.3, -2.3, -1.21]}}, "framework's_bonds": {"ideal": 48, "lost": 0, "new": 0}, "valence_edge": {"over_the_mean_potential_at_the_oxygen_cores_eV": 121.66, "elements'_shares": {"O": 0.85, "Y": 0.1}}, "conduction_edge": {"over_the_mean_potential_at_the_oxygen_cores_eV": 126.22, "elements'_shares": {"Hf": 0.85, "Sr": 0.1, "O": 0.05}}}, "changes": {"from": "perovskite SrHfO₃, stress-free", "1000 over the mean static permittivity": {"r²SCAN+rVV10": 1.1, "PBEsol": 1.2, "LDA": 1.3, "methods_agree_on_the_sign": "yes"}, "the permittivity between fields of ±1 MV/cm along the most polarisable axis": {"r²SCAN+rVV10": 0.9, "PBEsol": 1.0, "LDA": 0.7, "methods_agree_on_the_sign": "too close to tell"}, "the gap, in eV": {"r²SCAN+rVV10": -0.22, "PBEsol": -0.21, "LDA": -0.22, "HSE06": -0.18, "dielectric-dependent hybrid": -0.12, "methods_agree_on_the_sign": "yes"}}, "r²SCAN+rVV10_structure": {"cell_A": [[8.196, 0.003, -0.028], [0.003, 8.193, 0.007], [-0.028, 0.007, 8.199]], "fractional_positions": {"Sr": "0.9848 0.0004 0.0209; 0.9742 0.9982 0.5005; 0.0050 0.5016 0.9849; 0.0152 0.5013 0.4844; 0.4830 0.9990 0.0165; 0.4958 0.9984 0.5153; 0.5256 0.5000 0.9990; 0.5124 0.4999 0.4800", "Hf": "0.2494 0.2488 0.2503; 0.2536 0.2629 0.7544; 0.2495 0.7502 0.2494; 0.7494 0.2499 0.2500; 0.7504 0.2490 0.7498; 0.7491 0.7496 0.2496; 0.7497 0.7505 0.7495", "Y": "0.2526 0.7422 0.7525", "O": "0.2229 0.1978 0.9986; 0.9992 0.2162 0.2780; 0.2877 0.0012 0.2898; 0.2773 0.2924 0.5022; 0.0020 0.2917 0.7247; 0.2126 0.8055 0.0087; 0.9982 0.7807 0.2862; 0.2102 0.4981 0.2144; 0.2888 0.7036 0.4910; 0.9910 0.7029 0.7106; 0.2879 0.4899 0.8157; 0.7767 0.2829 0.9999; 0.4994 0.2828 0.2217; 0.7257 0.0002 0.2151; 0.7230 0.2163 0.4996; 0.4988 0.1999 0.7737; 0.8048 0.0014 0.7697; 0.7846 0.7172 0.0005; 0.5005 0.7185 0.2118; 0.7732 0.4994 0.2857; 0.7145 0.7827 0.4977; 0.5096 0.8087 0.7830; 0.6984 0.4984 0.7285", "F": "0.2132 0.0096 0.6865"}}, "run_times": ["a search with the learned potential PET-MAD (40 atoms): 295 s on 16 vCPUs (AMD EPYC).", "PBEsol relaxation in VASP, 4 runs (40 atoms): 115 to 531 s each on 32 vCPUs (AMD EPYC).", "PBEsol forces on displaced atoms in VASP, 13 runs (40 atoms): 1,425 to 2,641 s each on 32 vCPUs (AMD EPYC, Intel Xeon).", "r²SCAN+rVV10 relaxation in VASP (40 atoms): 1,408 s on 32 vCPUs (Intel Xeon).", "PBEsol permittivity and Born charges by perturbation theory in VASP, 2 runs (40 atoms): 1,812 to 2,127 s each on 32 vCPUs (AMD EPYC).", "r²SCAN+rVV10 forces on displaced atoms in VASP, 8 runs (40 atoms): 691 to 1,420 s each on 32 vCPUs (AMD EPYC, Intel Xeon).", "r²SCAN+rVV10 relaxation under constant forces in VASP, 2 runs (40 atoms): 1,220 to 1,421 s each on 32 vCPUs (AMD EPYC).", "r²SCAN+rVV10 levels on a fine mesh in VASP (40 atoms): 864 s on 32 vCPUs (Intel Xeon).", "PBEsol relaxation under constant forces in VASP, 2 runs (40 atoms): 344 to 409 s each on 32 vCPUs (AMD EPYC).", "PBEsol levels on a fine mesh in VASP, 2 runs (40 atoms): 572 to 601 s each on 32 vCPUs (AMD EPYC).", "LDA relaxation in VASP (40 atoms): 811 s on 32 vCPUs (AMD EPYC).", "LDA forces on displaced atoms in VASP, 5 runs (40 atoms): 249 to 1,886 s each on 32 vCPUs (AMD EPYC, Intel Xeon).", "LDA permittivity and Born charges by perturbation theory in VASP (40 atoms): 1,964 s on 32 vCPUs (AMD EPYC).", "LDA relaxation under constant forces in VASP, 2 runs (40 atoms): 228 to 364 s each on 32 vCPUs (AMD EPYC, Intel Xeon).", "LDA levels on a fine mesh in VASP (40 atoms): 567 s on 32 vCPUs (AMD EPYC).", "HSE06 single point in VASP (40 atoms): 1,403 s on 32 vCPUs (AMD EPYC).", "dielectric-dependent hybrid single point in VASP (40 atoms): 970 s on 32 vCPUs (AMD EPYC)."]}